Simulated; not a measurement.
{"material": "amorphous SiO₂/largely crystalline HfO₂ with an oxide layer of 75% Zr and 25% La", "family": "dipole layers between amorphous silica and largely crystalline hafnia", "design": {"dopant": "La", "codopant": "Zr", "share": 75}, "added_cations_1e14_per_cm2": {"La": 1.81, "Zr": 5.44}, "method": "Learned potentials made this structure. NEP89 quenched the two films, and PET-MAD relaxed them, and then, with every mass set to 25 u, melted the middle of the stack at 5000 K, held it at 3200 K for 4.5 ps, cooled it to 1400 K in 9 ps and then to 100 K, and relaxed it. r²SCAN at 500 eV (PAW, Γ point, dipole correction) then relaxed it for up to 12 steps, towards 0.12 eV/Å. Atoms tagged 0 stayed where the potentials put them, and those tagged 2 moved as one body. The undoped stacks' and crystalline oxides' values were calculated beforehand in the DFT code, with the same PAW files. A threshold shift is the vacuum step of a blank, which is the same stack with a layer of HfO₂, less this stack's.", "check_against_measurements": "This method missed its check: for six elements, differences between mean shifts were 0.32 V off, where 0.25 was allowed and predicting no change gives 0.44. That supports a large change's direction, and not its size. The other quantities are unchecked. No measured shift was compared for Zr.", "limits": "There is no silicon channel, gate metal or fixed charge, and the layer was put at the interface by hand. The potentials have no explicit long-range electrostatics. PET-MAD's energies favour large dipoles more than r²SCAN's do, so it probably exaggerates differences between layers. The slab's free faces can set its gap. The melt's height is fixed by an assumed volume for each oxide, which the added thickness mostly repeats.", "note": "This is one small glass. Its step scatters from glass to glass by 0.6 to 1.2 V, depending on the layer, so only the mean of many is a prediction. A state's shares are as the DFT code divides it among the atoms, and another division would give other shares.", "zero_of_the_shifts": "The blank only adds HfO₂ to HfO₂, which should shift nothing, yet its vacuum step lies 0.26 ± 0.05 V from that of the stack with no layer, for an unknown cause. So the zero of these shifts is unsure by about that much, and those from the blank were mostly more negative than the measured ones. This layer's mean shift is negative from the blank and positive from the stack with no layer, so the calculation doesn't show which way it moves a threshold.", "threshold_shift_of_all_cells_V": {"mean": -0.254, "standard_error": 0.067, "cells": 128, "mean_from_the_stack_with_no_layer": 0.01}, "r2SCAN": {"vacuum_step_hafnia_less_silica_eV": -1.769, "slab_gap_eV": 4.162, "highest_filled_state_shares": {"O": 0.94, "Si": 0.01, "Hf": 0.04, "Zr": 0.01, "La": 0.0}, "lowest_empty_state_shares": {"O": 0.39, "Si": 0.0, "Hf": 0.6, "Zr": 0.0, "La": 0.0}, "threshold_shift_V": 0.742, "largest_force_left_eV_per_angstrom": 0.073, "dopants": {"La": {"effective_coordination_number": 4.94, "oxygen_bond_angstrom": 2.425, "share_of_its_oxygens_on_Si": 0.36, "share_of_its_oxygens_on_Hf": 0.45}, "Zr": {"effective_coordination_number": 4.62, "oxygen_bond_angstrom": 2.045, "share_of_its_oxygens_on_Si": 0.24, "share_of_its_oxygens_on_Hf": 0.68}}, "Si_O_Si_bridges": 41, "oxygens_on_one_Si": 14, "O_O_bonds": 0}, "structure_from_the_learned_potentials": {"cell_angstrom": [10.5, 10.5, 29.0], "elements": "O Si O Si O O O O O O Si O Si O O O O Si O Si O O O Si O O Si O O O O Si Si Si O O Si O Si O O O O O O O Si Si Si O Si O Si Si O Si O O O O Si O Si Si O O O O O O Si O O Hf O O O O O O O Hf O O Hf O O Hf Hf Hf Hf O O O O O Hf O O O O O Hf O Hf Hf Hf O Hf O Hf Hf O O O Hf O Hf Hf O O O O Hf O O O O O O Hf O O Hf O O Hf O O Hf Hf O O O Zr Zr La Zr O O O O Zr O O O O Zr O O O O O Zr O O La", "tags": "10001100010110110101101110011001111100011100111000100111100001000000010011211212221112221112221121211221212112211211211221221222211222112112221111111111111111111111111", "positions_angstrom": [[1.138, 3.492, 9.945], [8.499, 0.38, 6.366], [6.005, 5.307, 7.958], [9.253, 5.872, 6.901], [9.948, 0.308, 18.247], [6.636, 10.318, 12.203], [2.183, 1.842, 8.147], [8.112, 10.235, 7.809], [0.698, 2.908, 6.226], [6.864, 8.747, 9.106], [9.8, 2.844, 7.073], [9.422, 4.783, 10.688], [0.967, 2.037, 9.253], [5.594, 0.103, 7.339], [3.641, 1.21, 11.422], [8.621, 1.645, 11.467], [1.512, 9.627, 7.815], [8.11, 7.667, 9.386], [10.091, 1.973, 8.41], [7.814, 4.995, 10.703], [4.533, 3.595, 9.901], [7.318, 10.379, 5.354], [6.612, 0.868, 9.763], [4.473, 2.611, 11.233], [9.112, 8.246, 10.558], [7.854, 5.862, 6.068], [1.434, 7.113, 6.052], [4.621, 7.86, 19.944], [2.769, 8.249, 9.785], [1.994, 0.681, 5.786], [9.397, 4.352, 7.439], [9.889, 8.547, 11.969], [10.155, 1.063, 11.724], [0.538, 4.75, 10.778], [4.44, 5.086, 16.259], [4.808, 10.068, 16.501], [5.011, 2.874, 6.151], [5.503, 6.865, 5.851], [4.252, 7.87, 5.858], [7.103, 3.889, 9.738], [3.151, 6.847, 11.954], [0.619, 0.944, 10.393], [9.069, 6.907, 8.164], [4.816, 9.271, 5.143], [7.369, 6.43, 10.11], [0.958, 8.216, 11.719], [6.48, 5.684, 13.469], [2.5, 8.381, 8.207], [2.096, 2.129, 6.542], [8.59, 2.023, 6.343], [2.001, 7.325, 10.898], [5.71, 4.23, 5.57], [5.738, 3.947, 8.834], [2.189, 2.689, 16.091], [4.891, 5.155, 13.523], [7.031, 1.128, 11.362], [1.069, 4.71, 12.298], [1.685, 7.072, 7.671], [0.053, 6.23, 5.933], [9.991, 10.393, 6.06], [1.025, 9.971, 6.285], [7.252, 4.991, 12.214], [6.66, 10.376, 8.521], [6.28, 5.552, 6.357], [3.852, 8.416, 7.325], [5.303, 1.534, 5.269], [3.381, 3.003, 6.117], [5.571, 2.79, 7.695], [1.128, 8.597, 5.457], [3.113, 3.2, 14.776], [5.718, 0.02, 5.716], [2.946, 6.941, 5.366], [1.284, 2.617, 19.824], [2.612, 1.635, 13.215], [6.417, 9.235, 22.038], [0.971, 3.686, 16.33], [6.503, 0.449, 18.158], [6.415, 3.988, 22.039], [9.818, 3.135, 18.342], [8.168, 3.662, 23.85], [8.167, 8.913, 23.851], [4.665, 5.102, 22.332], [1.297, 7.89, 19.761], [1.222, 0.105, 20.187], [9.808, 1.718, 19.722], [9.916, 9.236, 22.034], [1.174, 1.22, 23.797], [8.166, 10.351, 22.324], [10.068, 6.614, 19.707], [1.069, 4.081, 18.364], [5.264, 3.619, 14.991], [9.919, 1.262, 21.843], [4.668, 1.22, 23.797], [2.913, 3.989, 22.04], [4.671, 2.62, 19.555], [6.638, 8.289, 18.562], [4.667, 10.35, 22.325], [4.635, 5.312, 20.122], [1.164, 3.66, 23.857], [8.905, 6.704, 16.004], [0.979, 8.901, 16.331], [6.416, 6.512, 21.848], [2.916, 7.766, 23.429], [8.2, 5.896, 20.146], [2.916, 2.513, 23.424], [6.324, 6.574, 19.701], [9.916, 2.516, 23.425], [2.848, 5.4, 18.172], [2.881, 1.401, 19.633], [1.162, 8.913, 23.851], [1.166, 5.1, 22.332], [8.187, 9.633, 18.282], [3.257, 7.998, 17.812], [2.919, 1.266, 21.837], [7.989, 2.673, 19.952], [2.963, 6.734, 19.73], [4.662, 3.66, 23.853], [6.43, 1.586, 19.837], [4.781, 9.355, 18.469], [9.919, 3.985, 22.038], [8.159, 1.223, 23.795], [1.198, 5.343, 20.216], [1.172, 6.472, 23.801], [1.165, 10.352, 22.324], [9.582, 8.257, 18.61], [2.921, 6.516, 21.845], [2.915, 9.24, 22.042], [9.916, 6.512, 21.848], [8.168, 6.472, 23.803], [8.127, 0.075, 20.171], [4.648, 4.179, 18.176], [6.414, 1.262, 21.839], [4.667, 8.91, 23.851], [6.417, 7.764, 23.429], [3.261, 10.317, 13.783], [6.959, 4.779, 14.778], [9.916, 7.768, 23.427], [5.673, 2.91, 16.892], [3.735, 8.034, 15.03], [6.414, 2.515, 23.422], [8.168, 5.102, 22.33], [4.666, 6.469, 23.807], [8.12, 2.245, 16.118], [4.635, 0.093, 20.118], [2.784, 5.212, 13.151], [0.972, 9.412, 18.442], [4.988, 8.876, 12.807], [2.97, 9.806, 15.754], [5.626, 1.729, 14.53], [9.835, 10.114, 12.311], [1.974, 1.186, 15.531], [6.01, 2.368, 11.724], [6.686, 1.049, 16.073], [1.218, 6.105, 10.172], [8.139, 9.7, 16.22], [3.522, 3.38, 12.34], [0.698, 1.762, 12.774], [3.126, 6.564, 16.219], [2.779, 10.497, 18.13], [6.433, 7.275, 13.445], [6.361, 5.264, 18.2], [1.979, 5.907, 14.799], [9.473, 7.907, 13.4], [9.515, 8.295, 15.373], [2.878, 2.764, 17.632], [10.332, 5.64, 18.034], [8.403, 4.468, 16.858]]}, "structure_after_r2SCAN": {"cell_angstrom": [10.5, 10.5, 29.0], "elements": "O Si O Si O O O O O O Si O Si O O O O Si O Si O O O Si O O Si O O O O Si Si Si O O Si O Si O O O O O O O Si Si Si O Si O Si Si O Si O O O O Si O Si Si O O O O O O Si O O Hf O O O O O O O Hf O O Hf O O Hf Hf Hf Hf O O O O O Hf O O O O O Hf O Hf Hf Hf O Hf O Hf Hf O O O Hf O Hf Hf O O O O Hf O O O O O O Hf O O Hf O O Hf O O Hf Hf O O O Zr Zr La Zr O O O O Zr O O O O Zr O O O O O Zr O O La", "tags": "10001100010110110101101110011001111100011100111000100111100001000000010011211212221112221112221121211221212112211211211221221222211222112112221111111111111111111111111", "positions_angstrom": [[1.152, 3.458, 9.944], [8.499, 0.38, 6.366], [6.005, 5.307, 7.958], [9.253, 5.872, 6.901], [9.98, 0.348, 18.031], [6.644, 10.32, 12.19], [2.183, 1.842, 8.147], [8.112, 10.235, 7.809], [0.698, 2.908, 6.226], [6.836, 8.742, 9.076], [9.8, 2.844, 7.073], [9.449, 4.791, 10.595], [0.969, 2.008, 9.249], [5.594, 0.103, 7.339], [3.627, 1.201, 11.294], [8.614, 1.621, 11.446], [1.512, 9.627, 7.815], [8.097, 7.678, 9.346], [10.091, 1.973, 8.41], [7.847, 4.995, 10.64], [4.526, 3.633, 9.88], [7.318, 10.379, 5.354], [6.601, 0.868, 9.754], [4.464, 2.596, 11.162], [9.107, 8.317, 10.47], [7.854, 5.862, 6.068], [1.434, 7.113, 6.052], [4.668, 7.9, 19.749], [2.796, 8.246, 9.775], [1.994, 0.681, 5.786], [9.397, 4.352, 7.439], [9.888, 8.546, 11.88], [10.144, 1.044, 11.702], [0.554, 4.74, 10.731], [4.459, 5.116, 16.092], [4.85, 10.039, 16.31], [5.011, 2.874, 6.151], [5.503, 6.865, 5.851], [4.252, 7.87, 5.858], [7.119, 3.878, 9.706], [3.147, 6.83, 11.913], [0.606, 0.898, 10.371], [9.069, 6.907, 8.164], [4.816, 9.271, 5.143], [7.379, 6.44, 10.088], [0.955, 8.22, 11.633], [6.496, 5.684, 13.356], [2.5, 8.381, 8.207], [2.096, 2.129, 6.542], [8.59, 2.023, 6.343], [2.007, 7.306, 10.856], [5.71, 4.23, 5.57], [5.738, 3.947, 8.834], [2.182, 2.72, 15.928], [4.919, 5.14, 13.366], [7.02, 1.128, 11.346], [1.058, 4.72, 12.26], [1.685, 7.072, 7.671], [0.053, 6.23, 5.933], [9.991, 10.393, 6.06], [1.025, 9.971, 6.285], [7.323, 4.97, 12.158], [6.66, 10.376, 8.521], [6.28, 5.552, 6.357], [3.852, 8.416, 7.325], [5.303, 1.534, 5.269], [3.381, 3.003, 6.117], [5.571, 2.79, 7.695], [1.128, 8.597, 5.457], [3.11, 3.262, 14.642], [5.718, 0.02, 5.716], [2.946, 6.941, 5.366], [1.326, 2.652, 19.646], [2.612, 1.625, 13.113], [6.457, 9.29, 21.827], [0.936, 3.681, 16.159], [6.536, 0.466, 17.954], [6.455, 4.043, 21.828], [9.855, 3.172, 18.171], [8.208, 3.717, 23.639], [8.207, 8.969, 23.64], [4.705, 5.158, 22.122], [1.334, 7.927, 19.563], [1.25, 0.146, 19.979], [9.845, 1.74, 19.52], [9.956, 9.292, 21.823], [1.214, 1.275, 23.586], [8.206, 10.406, 22.113], [10.103, 6.654, 19.493], [1.103, 4.112, 18.199], [5.277, 3.622, 14.857], [9.959, 1.317, 21.632], [4.708, 1.275, 23.586], [2.953, 4.044, 21.829], [4.696, 2.661, 19.373], [6.69, 8.319, 18.368], [4.707, 10.405, 22.114], [4.68, 5.361, 19.92], [1.204, 3.715, 23.647], [8.934, 6.769, 15.864], [1.01, 8.93, 16.15], [6.456, 6.568, 21.637], [2.956, 7.821, 23.218], [8.242, 5.934, 19.948], [2.955, 2.568, 23.214], [6.379, 6.607, 19.486], [9.956, 2.571, 23.214], [2.879, 5.432, 17.998], [2.923, 1.446, 19.417], [1.202, 8.968, 23.641], [1.206, 5.156, 22.121], [8.224, 9.673, 18.075], [3.28, 8.044, 17.642], [2.958, 1.321, 21.626], [8.02, 2.704, 19.749], [3.004, 6.787, 19.532], [4.702, 3.715, 23.642], [6.462, 1.628, 19.621], [4.84, 9.382, 18.281], [9.959, 4.04, 21.828], [8.199, 1.278, 23.584], [1.232, 5.384, 20.016], [1.212, 6.528, 23.59], [1.205, 10.408, 22.113], [9.616, 8.306, 18.432], [2.961, 6.571, 21.634], [2.954, 9.296, 21.832], [9.956, 6.567, 21.637], [8.208, 6.527, 23.592], [8.165, 0.119, 19.963], [4.703, 4.228, 17.995], [6.454, 1.318, 21.628], [4.707, 8.965, 23.64], [6.457, 7.819, 23.218], [3.258, 10.298, 13.63], [6.961, 4.8, 14.676], [9.956, 7.823, 23.216], [5.695, 2.915, 16.74], [3.737, 8.038, 14.863], [6.454, 2.57, 23.212], [8.208, 5.157, 22.119], [4.706, 6.525, 23.596], [8.122, 2.253, 15.85], [4.674, 0.136, 19.912], [2.786, 5.181, 13.092], [1.004, 9.448, 18.256], [4.973, 8.832, 12.676], [2.988, 9.817, 15.596], [5.56, 1.727, 14.39], [9.857, 10.095, 12.321], [2.012, 1.216, 15.354], [5.995, 2.37, 11.683], [6.707, 1.037, 15.861], [1.251, 6.081, 10.115], [8.163, 9.731, 16.026], [3.501, 3.356, 12.254], [0.687, 1.776, 12.725], [3.141, 6.591, 16.077], [2.81, 10.546, 17.917], [6.45, 7.271, 13.34], [6.411, 5.296, 17.996], [1.96, 5.915, 14.714], [9.443, 7.814, 13.246], [9.54, 8.336, 15.182], [2.887, 2.8, 17.45], [10.378, 5.678, 17.836], [8.514, 4.469, 16.591]]}, "run_times": ["melt and quench of 2 cells with the learned potential PET-MAD, 64 runs (167 atoms): 2,457 to 5,868 s each on 4 vCPUs (AMD EPYC, Intel Xeon).", "r²SCAN relaxation, 128 runs (167 atoms): 83 to 925 s each on 16 vCPUs (AMD EPYC, Intel Xeon).", "HSE06 single point, 4 runs (167 atoms): 431 to 597 s each on 16 vCPUs (AMD EPYC)."]}